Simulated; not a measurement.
{"formula": "K2CuPdF6", "space_group": "I4/mmm", "property": "band gap", "method": {"name": "HSE06, without phonons or spin–orbit coupling", "program": "dft", "known_error": "In our tests on 44 magnetic insulators of 3d metals, HSE06 missed the measured gap, mostly an edge of absorption, by 0.7 eV on average, and was usually too wide."}, "notes": ["Whether the gap is direct is judged in the zone of the magnetic cell, which is twice as large as the crystal's primitive cell and folds its bands.", "Excitations within a partly filled d shell can absorb light far below this gap.", "The remaining notes are on the crystal's structure and ground state.", "r²SCAN can choose the wrong magnetic order, or give one to a crystal that really has none."], "caution": "The crystal's structure or ground state is in some doubt; see the notes after the results.", "structure": {"cell": {"a": 5.754, "c": 8.619}, "sites": [["K", "4d", 0, 0.5, 0.25], ["Cu", "2a", 0, 0, 0], ["Pd", "2b", 0, 0, 0.5], ["F", "4e", 0, 0, 0.2532], ["F", "8h", 0.2356, 0.2356, 0]], "relaxed_in": "r²SCAN", "starting_structure": "a calculated one from the Open Quantum Materials Database"}, "values": {"band_gap_eV": 3.27, "gap_type": "indirect", "least_direct_gap_eV": 3.54}, "ground_state": {"method": "r²SCAN", "program": "dft", "energy_above_hull_meV_per_atom": 7, "band_gap_eV": 0.9, "magnetic_order": "antiferromagnetic"}, "notes_on_the_results": {"notes": ["The remaining notes are on the crystal's structure and ground state.", "The crystal's relaxation began in space group Fm-3m with 10 atoms in the primitive cell, and didn't keep that symmetry.", "Against the structure on which the magnetic orders were first compared, the lowest one's relaxation strains the crystal by up to 4.2% and shifts atoms by up to 0.09 Å."]}, "run_times": {"this_property": ["HSE06 single point with band energies (20 atoms, 32 k-points, bands at 3 k-points, spin-polarised): 44 s on 16 vCPUs (Intel Xeon)."]}}